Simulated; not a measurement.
{"material": "Pnma Co₂Si(001) on P6₃/mmc La(0001)", "family": "joints between two conductors", "design": {"substrate": "La", "film": "Co2Si", "fit": 1}, "method": "One abrupt interface between two stoichiometric slabs in vacuum, at 0 K, with the film strained to the substrate. Indices are on the axes of each space group's standard setting. Each crystal was relaxed beforehand in r²SCAN+rVV10 in VASP. The learned potential PET-MAD ranked its faces and endings, and with D3 chose the arrangement, and but for magnetic metals and some other magnets set the film's thinning and inner displacements and each slab's far face, which DFT holds as they are. r²SCAN+rVV10 in our DFT code (PAW, 480 eV, dipole correction) relaxed up to 6 Å on each side of the interface, and the same atoms of each slab alone, for up to three pairs of endings. The values are those of the pair with the highest work of separation less the cost of its two cuts, which is the potential's less what the bare slabs gain in DFT.", "check_against_measurements": {"summary": "The works were compared with published values for 30 pairs. The 6 pairs of solid elements, whose values rest on estimated surface energies, were 0.27 J/m² off (root mean square), but the 24 of a metal on a carbide, nitride or boride, mostly measured as liquid drops and then raised by 28% (the median by which the solid metals' calculated surface energies exceed their liquids' measured surface tensions), were 1.3 J/m² too high on average, and their differences hardly beat predicting none (1.15 against 1.26 J/m²). The work functions of 41 faces, nearly all of elements, were 0.31 eV off, and 0.11 eV too low on average. Works between other compounds, and the distance, are unchecked. About a fifth of the library was added after this comparison: most of its magnets, ordered alloys and semimetals, every crystal of over 24 atoms, and those with Pr, Nd or a noble gas.", "properties": {"work of separation": {"bar": "missed, with an error in a change of 1.18 J/m², against a bar of 0.45 and 1.44 for predicting no change", "least_change_taken_as_resolved": "1.45 J/m²"}, "contact potential": {"bar": "missed, with an error in a change of 0.41 eV, against a bar of 0.30 and 0.82 for predicting no change", "least_change_taken_as_resolved": "0.45 eV"}}}, "warnings": ["Co₂Si is taken to have no magnetic order, and so has no spin here, whether or not r²SCAN would give it a moment.", "Nothing tests how far the two crystals would react in time, or whether this interface could be grown. Other faces, endings or oxygen contents can give very different values."], "caution": "Some of these results are doubtful; see the notes after them.", "substrate": {"formula": "La", "space_group": "P6_3/mmc", "lattice_lengths_A": [3.75, 3.75, 11.956], "face": "(0001)", "cells_in_the_ending": 1, "outer_planes_before_relaxing": "La, La at 3.0 Å", "bare_work_function_eV": 3.34}, "film": {"formula": "Co2Si", "space_group": "Pnma", "lattice_lengths_A": [4.798, 3.659, 6.982], "face": "(001)", "cells_in_the_ending": 1, "outer_planes_before_relaxing": "CoSi, Co at 1.1 Å, Co at 1.5 Å, CoSi at 2.4 Å", "on_the_relaxed_bare_face": "each element's outermost atom lies at a depth of 0.0 Å for Co and 0.1 Å for Si", "note": "The lattice lengths are the unstrained crystal's, and the bare levels the strained film's.", "bare_work_function_eV": 4.87}, "fit": "4 cells of Co₂Si(001) on 6 of La(0001), with [010] along [11-20], in 73.1 Å² and 120 atoms; the film is strained by +2.5% and +1.5% in the plane and −1.3% along its normal", "values": {"work_of_separation_J_per_m2": 3.28, "shortest_distance_across_A": 2.36, "contact_potential_eV": 1.53}, "standard_errors": {}, "definitions": {"work_of_separation_J_per_m2": "The energy to part the interface into two relaxed slabs, with the film still strained.", "shortest_distance_across_A": "The shortest distance between an atom of the substrate and one of the film.", "contact_potential_eV": "The film's work function less the substrate's, on the bare faces that join."}, "search": ["the learned potential PET-MAD, with D3's dispersion, relaxed 32 placings, and has a work of separation of 3.64 J/m² for this one", "La ends, before relaxing and in one cell of its face, in La, La at 3.0 Å", "Co₂Si ends, before relaxing and in one cell of its face, in CoSi, Co at 1.1 Å, Co at 1.5 Å, CoSi at 2.4 Å"], "other_endings": [], "bonding": "shortest distance across 2.36 Å (Co–La, the film's atom first); contacts within 1.17 times their covalent radii and 0.7 Å of both atoms' shortest: Co–La 19.2 per nm² at 2.36–3.44 Å, Si–La 10.9 per nm² at 2.86–3.04 Å", "structure": {"cell_A": [[3.75, 0.0, 0.0], [-0.0, 19.487, 0.0], [0.0, 0.0, 38.4]], "symbols": "La La La La La La La La La La La La La La La La La La La La La La La La Co Si Co Co Si Co Co Si Co Co Si Co Co Si Co Co Si Co Co Si Co Co Si Co Co Si Co Co Si Co Co Si Co Co Si Co Co Si Co Co Si Co Co Si Co Co Si Co Co Si Co Co Si Co Co Si Co Co Si Co Co Si Co Co Si Co Co Si Co Co Si Co Co Si Co Co Si Co Co Si Co Co Si Co Co Si Co Co Si Co Co Si Co Co Si Co", "substrate_atoms": 24, "positions_from_the_learned_potential_A": [[0.0, 2.16, 7.61], [0.01, 19.48, 10.38], [0.34, 2.22, 13.23], [2.67, 0.48, 16.37], [1.88, 5.41, 7.61], [1.89, 3.24, 10.38], [1.81, 5.43, 13.39], [3.51, 3.59, 16.34], [0.0, 8.65, 7.61], [0.01, 6.48, 10.38], [0.24, 8.75, 13.25], [2.6, 6.87, 16.52], [1.88, 11.9, 7.61], [1.89, 9.73, 10.38], [1.55, 11.86, 13.17], [3.02, 10.22, 16.35], [0.0, 15.15, 7.61], [0.01, 12.98, 10.38], [0.09, 15.26, 13.4], [2.16, 13.35, 16.34], [1.88, 18.4, 7.61], [1.89, 16.23, 10.38], [1.65, 18.39, 13.21], [3.1, 16.62, 16.5], [2.84, 15.43, 30.79], [2.84, 17.79, 30.66], [0.96, 14.21, 29.93], [0.96, 16.69, 29.57], [2.84, 15.56, 28.64], [2.84, 18.09, 28.41], [0.96, 14.88, 27.57], [0.97, 17.44, 27.33], [2.84, 16.34, 26.5], [2.84, 18.77, 26.06], [0.97, 15.04, 25.29], [0.97, 17.34, 25.04], [2.84, 15.66, 24.13], [2.84, 17.96, 23.88], [0.97, 14.23, 23.1], [0.97, 16.66, 22.66], [2.85, 15.53, 21.86], [2.83, 18.11, 21.62], [0.97, 14.91, 20.74], [0.96, 17.46, 20.5], [2.84, 16.35, 19.62], [2.79, 18.77, 19.26], [1.0, 15.17, 18.54], [0.93, 17.57, 18.21], [2.84, 0.82, 30.79], [2.84, 3.17, 30.66], [0.96, 19.08, 29.93], [0.96, 2.07, 29.57], [2.84, 0.95, 28.64], [2.84, 3.48, 28.41], [0.96, 0.27, 27.57], [0.97, 2.83, 27.33], [2.84, 1.72, 26.5], [2.84, 4.16, 26.06], [0.97, 0.43, 25.29], [0.97, 2.73, 25.04], [2.84, 1.05, 24.13], [2.84, 3.34, 23.88], [0.96, 19.1, 23.12], [0.95, 2.06, 22.65], [2.83, 0.95, 21.86], [2.82, 3.49, 21.58], [0.95, 0.29, 20.79], [0.94, 2.87, 20.44], [2.82, 1.71, 19.59], [2.81, 4.17, 19.15], [0.89, 0.47, 18.62], [0.95, 2.68, 18.13], [2.84, 5.69, 30.79], [2.84, 8.05, 30.66], [0.96, 4.46, 29.93], [0.96, 6.95, 29.57], [2.84, 5.82, 28.64], [2.84, 8.35, 28.41], [0.96, 5.14, 27.57], [0.97, 7.7, 27.33], [2.84, 6.6, 26.5], [2.84, 9.03, 26.06], [0.97, 5.3, 25.29], [0.97, 7.6, 25.04], [2.84, 5.92, 24.13], [2.84, 8.22, 23.88], [0.96, 4.49, 23.1], [0.97, 6.92, 22.66], [2.84, 5.79, 21.86], [2.85, 8.37, 21.62], [0.96, 5.17, 20.74], [0.97, 7.71, 20.5], [2.84, 6.61, 19.62], [2.89, 9.03, 19.25], [0.93, 5.43, 18.54], [1.0, 7.82, 18.22], [2.84, 10.56, 30.79], [2.84, 12.92, 30.66], [0.96, 9.34, 29.93], [0.96, 11.82, 29.57], [2.84, 10.69, 28.64], [2.84, 13.22, 28.41], [0.96, 10.01, 27.57], [0.97, 12.57, 27.33], [2.84, 11.47, 26.5], [2.84, 13.9, 26.06], [0.97, 10.17, 25.29], [0.97, 12.47, 25.04], [2.84, 10.79, 24.13], [2.84, 13.09, 23.88], [0.97, 9.36, 23.12], [0.98, 11.81, 22.65], [2.85, 10.69, 21.86], [2.86, 13.23, 21.58], [0.98, 10.04, 20.79], [0.99, 12.61, 20.44], [2.86, 11.46, 19.59], [2.87, 13.92, 19.15], [1.05, 10.21, 18.61], [0.98, 12.44, 18.13]], "relaxed_positions_A": [[0.0, 2.16, 7.61], [0.01, 19.48, 10.38], [0.18, 2.44, 13.19], [2.64, 0.56, 16.49], [1.88, 5.41, 7.61], [1.89, 3.24, 10.38], [1.81, 5.6, 13.5], [3.58, 3.67, 16.44], [0.0, 8.65, 7.61], [0.01, 6.48, 10.38], [0.2, 8.94, 13.39], [2.51, 6.97, 16.58], [1.88, 11.9, 7.61], [1.89, 9.73, 10.38], [1.63, 12.09, 13.2], [3.05, 10.31, 16.51], [0.0, 15.15, 7.61], [0.01, 12.98, 10.38], [0.02, 15.41, 13.47], [2.1, 13.41, 16.42], [1.88, 18.4, 7.61], [1.89, 16.23, 10.38], [1.62, 18.61, 13.39], [3.17, 16.7, 16.59], [2.84, 15.47, 30.94], [2.84, 17.83, 30.81], [0.97, 14.25, 30.08], [0.97, 16.73, 29.72], [2.84, 15.6, 28.79], [2.84, 18.13, 28.56], [0.97, 14.92, 27.72], [0.97, 17.48, 27.47], [2.84, 16.38, 26.65], [2.84, 18.81, 26.21], [0.97, 15.08, 25.44], [0.97, 17.38, 25.19], [2.84, 15.7, 24.28], [2.84, 18.0, 24.03], [0.97, 14.28, 23.24], [0.96, 16.72, 22.81], [2.84, 15.57, 21.99], [2.83, 18.13, 21.76], [0.96, 14.97, 20.87], [0.95, 17.48, 20.62], [2.83, 16.36, 19.7], [2.78, 18.81, 19.41], [1.0, 15.19, 18.63], [0.9, 17.62, 18.35], [2.84, 0.86, 30.94], [2.84, 3.21, 30.81], [0.97, 19.12, 30.08], [0.97, 2.11, 29.72], [2.84, 0.99, 28.79], [2.84, 3.52, 28.56], [0.97, 0.3, 27.72], [0.97, 2.87, 27.47], [2.84, 1.76, 26.65], [2.84, 4.2, 26.21], [0.97, 0.47, 25.44], [0.97, 2.76, 25.19], [2.84, 1.09, 24.28], [2.84, 3.38, 24.03], [0.96, 19.15, 23.26], [0.96, 2.12, 22.78], [2.83, 0.97, 22.0], [2.83, 3.53, 21.72], [0.95, 0.33, 20.93], [0.95, 2.92, 20.55], [2.83, 1.73, 19.72], [2.82, 4.2, 19.28], [0.88, 0.49, 18.76], [0.97, 2.7, 18.27], [2.84, 5.73, 30.94], [2.84, 8.09, 30.81], [0.97, 4.5, 30.08], [0.97, 6.99, 29.72], [2.84, 5.86, 28.79], [2.84, 8.39, 28.56], [0.97, 5.18, 27.72], [0.97, 7.74, 27.47], [2.84, 6.64, 26.65], [2.84, 9.07, 26.21], [0.97, 5.34, 25.44], [0.97, 7.64, 25.19], [2.84, 5.96, 24.28], [2.84, 8.26, 24.03], [0.97, 4.54, 23.24], [0.98, 6.98, 22.81], [2.85, 5.83, 21.99], [2.86, 8.39, 21.76], [0.98, 5.23, 20.87], [0.99, 7.74, 20.62], [2.85, 6.62, 19.7], [2.91, 9.06, 19.41], [0.94, 5.45, 18.64], [1.04, 7.88, 18.35], [2.84, 10.6, 30.94], [2.84, 12.96, 30.81], [0.97, 9.38, 30.08], [0.97, 11.86, 29.72], [2.84, 10.73, 28.79], [2.84, 13.26, 28.56], [0.97, 10.05, 27.72], [0.97, 12.61, 27.47], [2.84, 11.51, 26.65], [2.84, 13.94, 26.21], [0.97, 10.21, 25.44], [0.97, 12.51, 25.19], [2.84, 10.83, 24.28], [2.84, 13.13, 24.03], [0.97, 9.41, 23.26], [0.98, 11.86, 22.78], [2.86, 10.71, 22.0], [2.86, 13.27, 21.72], [0.98, 10.07, 20.94], [0.99, 12.67, 20.55], [2.86, 11.47, 19.72], [2.87, 13.94, 19.28], [1.07, 10.23, 18.76], [0.97, 12.44, 18.27]], "largest_force_eV_per_A": 0.039}, "notes_on_the_results": {"warnings": ["The joined cell has rearranged, moving an atom of La in La by 2.6 Å, and another search could end elsewhere.", "In the joined cell, through much of the slab of La, some distances between neighbours have changed by about 0.3 Å beyond any strain, so it may no longer have the structure that is named.", "Co₂Si relaxed to a volume 6% under that of the measured structure from which it started."]}, "run_times": ["structure search with the learned potential PET-MAD and D3 (120 atoms): 212 s on 16 vCPUs (AMD EPYC).", "r²SCAN+rVV10 relaxation of a slab in our DFT code, 2 runs (96 to 120 atoms): 231 to 783 s each on 16 vCPUs (AMD EPYC, Intel Xeon).", "r²SCAN+rVV10 single point of a slab in our DFT code, 2 runs (96 to 120 atoms): 142 to 299 s each on 16 vCPUs (AMD EPYC).", "r²SCAN+rVV10 relaxation of a slab in our DFT code (24 atoms): 729 s on 16 vCPUs (Intel Xeon).", "r²SCAN+rVV10 single point of a slab in our DFT code (24 atoms): 122 s on 16 vCPUs (AMD EPYC)."]}